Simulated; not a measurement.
{"formula": "IrPS", "space_group": "P2_13", "property": "point defect", "of": {"defect": "interstitial H"}, "method": {"name": "r²SCAN supercell at one k-point, searched from several starting structures in PBEsol, corrected for its size, and set against HSE06's band edges", "program": "VASP 6.6.1, with our DFT code for the band edges and the permittivity, and pydefect 0.10.1 for the correction", "known_error": "Hydrogen's levels were 0.07 eV from measured ones on average in eight semiconductors; formation energies were 0.5 eV off for Schottky and Frenkel pairs, nearly all in halides, and a like calculation of neutral oxygen vacancies was 0.8 eV off."}, "notes": ["H₂ is taken as no richer than at 1000 K and 1 bar, and all else is at 0 K. Steam and hydrogen's other gaseous compounds are counted only as solids at 0 K, so in a crystal that hydrogen reduces easily the true formation energy is higher.", "Only its likeliest places were calculated, so a lower one may have been missed. Only the nearest neighbours are listed, so longer bonds may be left out. In such a compound of Ir, HSE06's gap may be too wide as well as too narrow, and the levels' depths err with it. The edges' error also passes into the formation energies of charged states, and of those with a shallow or localised carrier.", "The remaining notes are on the crystal's structure and ground state.", "The gap in r²SCAN is typically 20 to 30% too narrow, by our tests."], "structure": {"cell": {"a": 5.667}, "sites": [["Ir", "4a", 0.2562, 0.2562, 0.2562], ["P", "4a", 0.8616, 0.8616, 0.8616], ["S", "4a", 0.64, 0.64, 0.64]], "relaxed_in": "r²SCAN", "starting_structure": "a calculated one from the Materials Project"}, "values": {"host_band_gap_eV": 2.71, "stable_charges": [1, -1], "transition_levels": [{"charges": "+1/-1", "above_valence_band_eV": 1.85, "below_conduction_band_eV": 0.86}], "formation_energy_with_fermi_level_at_valence_band_top_eV": {"+1": 0.61, "0": 3.08, "-1": 4.31}, "formation_energy_with_fermi_level_in_mid_gap_eV": 1.97, "growth_for_these_energies": {"favours_the_defect": "most", "chemical_potentials_from_elements_at_0_K_eV": {"H": -0.71}, "in_equilibrium_with": ["H₂ gas at 1000 K and 1 bar"]}}, "ground_state": {"method": "r²SCAN", "program": "our DFT code", "energy_above_hull_meV_per_atom": 14, "magnetic_order": "none"}, "notes_on_the_results": {"notes": ["Charges from +1 to −1 were calculated, in a supercell of 48 atoms whose images lie 9.8 Å apart. There, at one mean-value k-point, away from Γ, VASP relaxed 13 defect structures with PBEsol, and then, with r²SCAN, the best at each charge that the defect held. A relaxation stops, often at its first step in the second functional, once it is predicted to gain under 4 meV more in the first or 8 meV in the second, and that gain is counted. One that runs out of steps may have up to 50 meV left. The size correction (after Kumagai and Oba) uses a static permittivity of 15.6.", "Aligned by the mean electrostatic potential, HSE06's valence-band top lies 0.39 eV below r²SCAN's, and its conduction-band bottom 0.19 eV above r²SCAN's, whose gap is 2.13 eV with the supercell's settings. These values leave out spin–orbit coupling, which narrows the ground state's gap by 0.06 eV. Unless it is said below, a deep level stays put while those edges move, so its depth changes by that edge's shift.", "The level (+1/−1) takes more than one electron at once (negative U), and there the charge 0 lies 0.62 eV higher.", "At a charge of +1, it has 1 Ir at 1.55 Å. At a charge of −1, it has 1 P at 1.41 Å.", "The remaining notes are on the crystal's structure and ground state.", "The crystal lies 14 meV per atom above another structure of this formula, one built by analogy with a form of IrSbS, in space group Pca2_1."]}, "run_times": {"this_property": ["Our DFT code, r²SCAN single point (12 atoms, 54 k-points): 9 s on 4 vCPUs (Intel Xeon).", "Our DFT code, HSE06 single point with band energies (12 atoms, 54 k-points, bands at 5 k-points): 49 s on 16 vCPUs (AMD EPYC).", "Our DFT code, r²SCAN single point with band energies (12 atoms, 5×5×5 k-mesh, bands at 4 k-points): 8 s on 4 vCPUs (Intel Xeon).", "Our DFT code, r²SCAN DFPT Γ-point phonons, permittivity and Born charges with their ground state (12 atoms, 5×5×5 k-mesh, further k-points of its own for the field's response): 25 s on 16 vCPUs (AMD EPYC).", "pydefect, finite-size charge corrections, 13 runs: 1 to 3 s each on 4 vCPUs, summing to 26 s.", "Its runs, timed or not, include those on the perfect crystal, and any on an element, but not those behind its hull of competing phases."]}}